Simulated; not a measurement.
{"material": "amorphous Si₆₆H₂₄O₁₀ at 2.247 g/cm³", "family": "covalent amorphous films", "design": {"base": "Si", "second": "O", "second_percent": 10, "third": "H", "third_percent": 24, "fourth": null, "fourth_percent": 0, "packing": 100}, "nominal_atomic_percent": {"H": 24.0, "O": 10.0, "Si": 66.0}, "method": "One cell of this glass, which learned potentials quenched from the melt and DFT then relaxed. One cell's values scatter about the glass's. Springs hindered gas molecules from forming while it was hot, and O from bonding to C or H. The density is an input. So fast a quench leaves far more dangling bonds than a real film has, and the composition may really crystallise or unmix. VASP then calculated the cells in r²SCAN+rVV10 at one k-point, without spin. A cell counts as relaxed if no force is over 0.15 eV/Å. A learned potential proposes how the ions follow a strain or a field, and directions in which it slides are pinned. That can leave one cell's modulus a fifth too high. The moduli are Voigt's averages, an upper bound. Neighbours are counted within 0.4 Å of the sum of their covalent radii but not across four-membered rings, and their means are over the atoms other than hydrogen. The mean bond length averages each kind of bond's median, and leaves out bonds to hydrogen. The formation energy is from the elements' crystals and molecules, whose runs had their own cutoff and k-meshes, with no correction. The electrons' responses are plain r²SCAN's. The spectrum is of independent electrons on a finer mesh, with the empty bands raised by HSE06's shift. The index is at 633 nm, from ε∞ in a finite field, with that spectrum's dispersion. A defect's absorption can pull a cell's index below √ε∞.", "check_against_measurements": {"summary": "Against measurements on deposited films, at their measured densities, this method's mean error, and its root-mean-square error in a change, were: Young's modulus 15% high and 31% (9 cases, and 4 with no value); index 31% high and 76% (10 cases, and 7 with no value); dielectric constant κ 4% low and 23% (13 cases, and 1 with no value). Over amorphous materials of all sorts, they were 1% high and 2% for 50 bond lengths, and 1% high and 13% for 53 coordination numbers. The index did no better than predicting no change. No formation energy or thermal conductivity was compared.", "properties": {"Young's modulus": {"bar": "missed, with an error in a change of 31%, against a bar of 22% and 143% for predicting no change", "least_change_taken_as_resolved": "37%"}, "dielectric constant κ": {"bar": "missed, with an error in a change of 23%, against a bar of 15% and 40% for predicting no change", "least_change_taken_as_resolved": "27%"}, "mean bond length": {"bar": "missed, with an error in a change of 2.7% among films, against a bar of 2% and 22% for predicting no change", "least_change_taken_as_resolved": "4%"}, "mean coordination number": {"bar": "missed, with an error in a change of 13% (15% among films), against a bar of 10% and 69% for predicting no change", "least_change_taken_as_resolved": "17%"}}, "failed": {"refractive index": "an error in a change of 76%, against a bar of 3.5% and 18% for predicting no change"}}, "atoms_in_the_cell": {"H": 28, "O": 12, "Si": 78}, "density_g_per_cm3": 2.247, "youngs_modulus_gpa": 87.49, "mean_coordination": 3.744, "mean_bond_length_angstrom": 2.222, "formation_energy_ev_per_atom": -0.228, "pressure_gpa": 4.122, "bulk_modulus_gpa": 63.791, "shear_modulus_gpa": 34.407, "hse06_gap_between_levels_at_gamma_ev": 0.829, "failures": ["It gave no response to a field. The electrons didn't reach self-consistency."], "structure_from_the_learned_potential": {"cubic_cell_side_angstrom": 12.123, "positions_angstrom": {"H": [[0.238, 4.055, 0.695], [2.568, 4.675, 10.552], [8.06, 8.101, 5.358], [2.399, 10.4, 4.187], [10.455, 0.553, 8.859], [3.584, 10.075, 9.82], [3.482, 6.714, 10.456], [6.331, 0.623, 7.668], [4.724, 8.457, 10.946], [10.905, 5.038, 11.511], [7.256, 9.922, 10.391], [10.939, 6.285, 3.952], [8.425, 9.966, 6.918], [4.388, 5.996, 8.978], [10.263, 5.25, 2.138], [2.077, 11.169, 8.135], [2.739, 8.68, 0.686], [6.465, 10.665, 8.306], [8.461, 7.345, 11.058], [11.479, 11.072, 8.211], [4.579, 9.466, 7.701], [11.505, 1.841, 0.956], [0.909, 1.767, 3.503], [0.442, 3.59, 10.624], [5.674, 10.861, 6.023], [3.9, 0.315, 3.801], [8.7, 6.528, 1.406], [10.542, 11.998, 1.556]], "O": [[0.69, 11.544, 0.369], [1.925, 1.162, 10.812], [11.469, 0.867, 10.803], [9.753, 9.912, 11.171], [1.031, 6.519, 11.149], [9.251, 8.567, 9.005], [10.645, 7.45, 11.244], [11.631, 9.009, 9.447], [1.053, 10.976, 10.056], [0.562, 8.959, 11.795], [2.025, 8.491, 9.623], [12.041, 6.954, 1.399]], "Si": [[4.96, 1.191, 0.968], [3.998, 6.227, 5.823], [11.893, 3.499, 4.392], [5.636, 7.657, 11.802], [4.783, 3.301, 3.926], [8.371, 4.836, 7.763], [1.771, 11.642, 1.606], [9.335, 1.484, 8.648], [1.433, 4.822, 3.363], [10.978, 5.436, 5.186], [0.1, 3.804, 9.197], [6.371, 1.83, 4.773], [7.235, 6.826, 8.207], [10.2, 2.42, 3.249], [11.786, 1.821, 6.009], [0.809, 11.963, 5.565], [0.848, 9.402, 10.246], [7.612, 4.475, 11.442], [9.776, 9.29, 2.476], [3.46, 1.795, 7.818], [3.137, 9.343, 4.942], [7.159, 1.489, 1.564], [6.504, 11.02, 9.742], [8.954, 10.277, 0.447], [9.447, 1.411, 6.371], [6.487, 2.918, 10.185], [8.489, 2.794, 4.801], [6.985, 9.033, 1.017], [4.522, 8.624, 3.285], [8.873, 10.982, 3.824], [7.637, 0.883, 10.096], [0.834, 2.012, 7.953], [1.352, 5.488, 8.259], [0.482, 11.002, 3.496], [0.917, 7.106, 2.807], [1.7, 1.725, 2.238], [10.585, 1.717, 11.923], [11.444, 10.676, 6.795], [5.511, 6.733, 4.159], [5.498, 5.018, 2.552], [2.663, 11.898, 6.998], [5.684, 1.773, 6.98], [0.246, 6.679, 6.596], [2.121, 6.873, 9.955], [8.84, 8.425, 7.412], [9.911, 3.94, 11.436], [4.007, 11.213, 0.752], [11.674, 8.835, 3.813], [10.257, 8.698, 10.243], [2.043, 7.387, 5.322], [9.937, 3.681, 9.056], [3.213, 4.392, 11.861], [9.324, 11.239, 6.046], [6.344, 3.715, 8.016], [5.189, 5.747, 7.758], [7.274, 6.632, 10.555], [7.287, 3.9, 1.568], [8.266, 7.589, 2.35], [2.271, 3.664, 7.079], [4.373, 10.376, 6.552], [10.65, 0.14, 3.009], [0.739, 0.101, 11.036], [2.966, 7.735, 1.816], [12.106, 7.429, 11.999], [11.016, 8.503, 6.197], [7.738, 6.893, 4.514], [3.833, 1.532, 2.928], [4.314, 11.131, 10.532], [4.557, 2.624, 11.354], [3.417, 1.141, 10.077], [4.306, 6.099, 0.846], [5.589, 10.396, 2.271], [9.566, 4.008, 1.741], [8.74, 5.012, 5.506], [6.871, 12.112, 3.345], [3.05, 4.297, 5.012], [1.578, 3.791, 1.271], [8.614, 0.504, 0.065]]}}, "structure_relaxed_by_dft": {"cubic_cell_side_angstrom": 12.123, "positions_angstrom": {"H": [[0.203, 4.05, 0.684], [2.572, 4.646, 10.501], [8.128, 8.034, 5.3], [2.471, 10.434, 4.171], [10.503, 0.573, 8.897], [3.589, 10.066, 9.761], [3.505, 6.729, 10.477], [6.486, 0.698, 7.712], [4.724, 8.459, 10.946], [10.927, 5.095, 11.544], [7.218, 9.917, 10.452], [10.883, 6.313, 4.006], [8.469, 10.072, 6.955], [4.389, 6.075, 8.961], [10.205, 5.251, 2.313], [2.088, 11.15, 8.096], [2.754, 8.689, 0.686], [6.485, 10.644, 8.325], [8.48, 7.347, 11.11], [11.501, 11.111, 8.212], [4.635, 9.517, 7.683], [11.497, 1.823, 0.991], [0.918, 1.748, 3.502], [0.433, 3.59, 10.669], [5.693, 10.921, 5.983], [3.893, 0.304, 3.793], [8.712, 6.502, 1.336], [10.433, 11.972, 1.571]], "O": [[0.656, 11.533, 0.335], [1.943, 1.179, 10.835], [11.482, 0.9, 10.806], [9.768, 9.914, 11.173], [1.07, 6.529, 11.18], [9.264, 8.572, 9.013], [10.678, 7.45, 11.217], [11.643, 9.047, 9.426], [1.076, 10.997, 10.031], [0.575, 8.972, 11.777], [2.036, 8.492, 9.608], [12.031, 6.98, 1.407]], "Si": [[4.965, 1.162, 0.958], [3.954, 6.228, 5.784], [11.882, 3.487, 4.353], [5.609, 7.629, 11.806], [4.746, 3.285, 3.951], [8.35, 4.831, 7.76], [1.731, 11.604, 1.574], [9.359, 1.474, 8.677], [1.417, 4.795, 3.305], [10.992, 5.411, 5.202], [0.062, 3.846, 9.254], [6.348, 1.814, 4.775], [7.241, 6.829, 8.212], [10.176, 2.378, 3.251], [11.783, 1.838, 6.003], [0.824, 11.996, 5.52], [0.869, 9.421, 10.228], [7.64, 4.467, 11.413], [9.763, 9.252, 2.491], [3.471, 1.813, 7.806], [3.144, 9.358, 4.961], [7.162, 1.47, 1.559], [6.492, 11.016, 9.761], [8.945, 10.257, 0.44], [9.445, 1.415, 6.393], [6.478, 2.933, 10.158], [8.461, 2.766, 4.802], [6.963, 8.995, 1.018], [4.516, 8.623, 3.288], [8.837, 10.94, 3.84], [7.635, 0.887, 10.103], [0.75, 2.05, 7.988], [1.341, 5.498, 8.291], [0.476, 10.972, 3.487], [0.928, 7.083, 2.838], [1.684, 1.68, 2.22], [10.602, 1.739, 11.934], [11.5, 10.697, 6.799], [5.505, 6.718, 4.136], [5.457, 4.991, 2.54], [2.665, 11.923, 6.972], [5.705, 1.751, 7.0], [0.274, 6.671, 6.588], [2.144, 6.879, 9.97], [8.896, 8.408, 7.424], [9.971, 3.972, 11.561], [3.991, 11.187, 0.731], [11.673, 8.813, 3.813], [10.289, 8.71, 10.241], [2.02, 7.392, 5.195], [9.91, 3.692, 9.083], [3.185, 4.364, 11.833], [9.358, 11.218, 6.048], [6.3, 3.75, 7.989], [5.165, 5.796, 7.728], [7.296, 6.648, 10.571], [7.259, 3.892, 1.555], [8.267, 7.534, 2.307], [2.232, 3.66, 7.093], [4.397, 10.422, 6.531], [10.627, 0.102, 3.026], [0.746, 0.119, 11.014], [2.947, 7.739, 1.825], [0.004, 7.439, 12.006], [11.063, 8.528, 6.213], [7.743, 6.83, 4.473], [3.82, 1.525, 2.917], [4.285, 11.13, 10.51], [4.573, 2.618, 11.368], [3.42, 1.155, 10.061], [4.247, 6.077, 0.846], [5.583, 10.385, 2.255], [9.543, 4.02, 1.808], [8.748, 4.976, 5.51], [6.861, 12.102, 3.347], [2.989, 4.281, 5.014], [1.546, 3.741, 1.235], [8.637, 0.512, 0.073]]}}, "run_times": ["melt and quenches on learned NEPs in LAMMPS, and an anneal on PET-MAD-S 1.6, 6 runs (118 to 123 atoms): 5,078 to 6,959 s each on 4 vCPUs (AMD EPYC).", "r²SCAN+rVV10 relaxation in VASP, 6 runs (118 to 123 atoms): 572 to 1,520 s each on 16 vCPUs (AMD EPYC, Intel Xeon).", "r²SCAN response to a field in VASP, with no result, 3 runs: 88 to 6,579 s each on 16 vCPUs (AMD EPYC, Intel Xeon).", "r²SCAN+rVV10 elastic constants in VASP, 6 runs (118 to 123 atoms): 813 to 3,540 s each on 16 vCPUs (AMD EPYC, Intel Xeon).", "HSE06 levels in VASP, 4 runs (118 to 123 atoms): 110 to 775 s each on 16 vCPUs (AMD EPYC, Intel Xeon).", "r²SCAN optical spectrum in VASP, 4 runs (118 to 123 atoms): 526 to 637 s each on 16 vCPUs (AMD EPYC, Intel Xeon).", "r²SCAN response to a field in VASP (123 atoms): 2,964 s on 16 vCPUs (AMD EPYC).", "r²SCAN+rVV10 force constants in VASP (123 atoms): 1,556 s on 16 vCPUs (AMD EPYC)."]}